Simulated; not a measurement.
{"formula": "Yb3Co2H12", "space_group": "P-3m1", "property": "optical response and colour of a metal", "method": {"name": "r²SCAN", "program": "dft", "known_error": "In our tests on 21 metals, its reflectance near 633 nm missed the measured one by 4 percentage points in the median, but by 19 to 28 in copper, TiN and AuAl₂, and in an earlier test by 38 in VN."}, "notes": ["The spectrum is that of independent particles, without local fields or spin–orbit coupling. The free electrons' damping isn't calculated, but taken as 0.1 eV. The transitions between bands are smeared by 0.1 eV, and their lifetimes, which would smooth peaks and dips, are left out.", "A reflectance is a flat surface's at normal incidence, and the colour is that of its mirror reflection in daylight. They and ε are means over polarisations. The film is free-standing and has that mean ε, and the sunlight is AM1.5G. The sphere is far smaller than the wavelength, and a value for a range is a mean over photon energy. The dip is the lowest clear local minimum from 390 to 750 nm, and its place is only rough.", "These are the figures of the magnetic order that is given, and can change much with that order. The plasma energy and colour can be far off if the moments are false. Correlation, which makes the electrons of a narrow f band heavier, is left out, so the real plasma energies are probably lower. r²SCAN misplaces the f levels of Yb, so the transitions from or to them are unreliable.", "The lowest plasmon is taken as the first energy at which ε₁ rises through zero with an ε₂ under 2, or under 5 if that zero is sharp. The strongest peak of energy loss can lie far higher. Over 8 eV ε₁ often grazes zero, so the plasmon can be many eV wide, and another zero could have counted. Its energy hasn't been tested against measurement.", "The remaining notes are on the crystal's structure and ground state.", "r²SCAN binds trivalent Yb too weakly, by about 0.6 eV for each Yb atom beyond its usual error, and divalent YbCl₂ by 0.4, in our tests against measurement."], "caution": "The crystal's structure or ground state is in some doubt; see the notes after the results.", "structure": {"cell": {"a": 4.661, "c": 7.828}, "sites": [["Yb", "1a", 0, 0, 0], ["Yb", "2d", "1/3", "2/3", 0.3622], ["Co", "2d", "1/3", "2/3", 0.7477], ["H", "6i", 0.1774, 0.8226, 0.6324], ["H", "6i", 0.4877, 0.5123, 0.8639]], "relaxed_in": "r²SCAN", "starting_structure": "a guess, made by putting other elements into another crystal's structure, and relaxing or resizing it with learned potentials"}, "values": {"unscreened_plasma_energy_of_free_electrons_eV": 0.77, "least_unscreened_plasma_energy_over_polarisations_eV": 0.68, "polarisation_of_plasmon_and_onset": "across c", "lowest_plasmon_eV": 14.23, "interband_onset_eV": null, "reflectance_percent": {"450 nm": 17, "550 nm": 13, "633 nm": 10, "650 nm": 9}, "permittivity_at_633_nm": {"ε1": 3.4, "ε2": 1.0}, "dip_in_reflectance": {"wavelength_nm": 680, "reflectance_percent": 9}, "interband_ε2": {"0.5 eV": 19, "0.75 eV": 10, "1 eV": 6.2, "1.25 eV": 5.1, "1.5 eV": 3.2, "2 eV": 1.0, "3 eV": 1.8, "5 eV": 7.0}, "colour_CIELAB": {"L*": 42, "a*": -1, "b*": -9, "C*": 9}, "sunlight_absorbed_by_an_opaque_piece_percent": 80, "daylight_through_a_10_nm_film_percent": 87, "width_of_hyperbolic_range_eV": 0.0, "absorption_of_a_small_sphere_in_water_um2_per_um3": {"400 to 700 nm": 4.6, "700 to 1350 nm": 12}, "mean_interband_ε2_from_800_to_2500_nm": 7.8}, "ground_state": {"method": "r²SCAN", "program": "dft", "energy_above_hull_meV_per_atom": 0, "magnetic_order": "ferrimagnetic", "kind_of_order_is_decided_in_this_method": false}, "notes_on_the_results": {"notes": ["The free electrons' plasma energy is 0.77 eV (0.8 across c and 0.7 along c). The plasmon is given for light polarised across c, where the crystal conducts best. That polarisation's ε₁ first rises through zero at 0.78 eV, but with an ε₂ of 9.3 that is too damped to count as a plasmon. The lowest zero that is sharp, or has little loss, is the plasmon at 14.23 eV.", "Up to 8 eV, the mean ε₂ of the transitions between bands has a local peak of 7.2 at 4.9 eV. For light polarised across c, the ε₂ of the transitions between bands is already over 1 at 0.3 eV, the lowest energy that is looked at, so no onset is given. A clear window, in which it stays under 1 just above the plasmon, is looked for only where the plasmon lies under 5 eV.", "Between 0.5 and 5 eV, a small sphere of it in water absorbs with its most prominent peak at 1.48 eV, where its cross-section for each volume is 15 μm² per μm³ and ε is 1.3 + 3.6i for the polarisation that absorbs most. By 5 eV that cross-section has risen further, to 34. The sphere's plasmon needs ε₁ near −3.5 and a small ε₂.", "From 0.59 eV to 0.68 eV, ε₁ is negative for one polarisation and positive for another, and that is the widest of several such stretches. But to count as hyperbolic it has to be larger in size than ε₂ in both, and no such range is 0.05 eV wide. Within that stretch it comes nearest at 0.64 eV, where ε is −0.32 + 13i across c and 0.62 + 15i along c.", "The remaining notes are on the crystal's structure and ground state.", "The magnetic order is undecided, since the lowest states are too close to rank with confidence. DFT often gives a metal weak moments that the real one lacks, so this one's may not be real.", "r²SCAN puts ytterbium's filled 4f states too high, which often closes a gap, and then makes its magnetic order unreliable. In that functional the crystal's electrons nearly fill whole bands, so the real one may well be a semiconductor.", "Spin–orbit coupling takes the ground state's density of states at the Fermi level from 0.52 to 1.38 per eV per atom. So large a change may come from a sharp peak, and is then unreliable.", "Its moment on Yb probably comes from its 4f states lying too high, since divalent Yb has none."]}, "run_times": {"this_property": ["r²SCAN single point with independent-particle optics (17 atoms, 756 k-points, 78 empty bands, k·p interpolation between the k-points, spin-polarised): 40 min on 16 vCPUs (Intel Xeon)."]}}